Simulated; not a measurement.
{"formula": "SrCN2", "space_group": "R-3m", "property": "point defect", "of": {"defect": "S on N's site"}, "method": {"name": "r²SCAN supercell at one k-point, searched from several starting structures in PBEsol, relaxed in VASP, given its energies by single points in our DFT code, corrected for its size, and set against HSE06's band edges", "program": "VASP 6.6.1 for the supercells' structures, with our DFT code for their energies, our DFT code for the band edges and the permittivity, and pydefect 0.10.1 for the correction", "known_error": "Twenty donors' levels were 0.15 eV from measured ones on average, but the seven deeper than 0.1 eV were 0.4 off and the worst 1.4; formation energies were 0.5 eV off for Schottky and Frenkel pairs, nearly all in halides, and a like calculation of neutral oxygen vacancies was 0.8 eV off. All those tests but the oxygen vacancies' had VASP's energies for the supercells, and not our DFT code's. The cells weren't relaxed again in our DFT code, which would usually change the energies only slightly. A capture's relaxation and emission peak are more sensitive to that."}, "notes": ["Charges from +1 to −1 were calculated, in a supercell of 48 atoms whose images lie 9.7 Å apart. There, at one mean-value k-point, away from Γ, VASP relaxed nine defect structures with PBEsol, and then, with r²SCAN, the best at each charge that the defect held. A relaxation stops, often at its first step in the second functional, once it is predicted to gain under 4 meV more in the first or 8 meV in the second, and that gain is counted. One that runs out of steps may have up to 50 meV left. The size correction (after Kumagai and Oba) uses a static permittivity of 6.2 to 9.5 by axis.", "N₂ is taken as no richer than at 1000 K and 1 bar, and all else is at 0 K.", "The remaining notes are on the crystal's structure and ground state.", "The gap in r²SCAN is typically 20 to 30% too narrow, by our tests."], "caution": "Some of these results are doubtful; see the notes after them.", "structure": {"cell": {"a": 3.973, "c": 15.095}, "sites": [["Sr", "3a", 0, 0, 0], ["C", "3b", 0, 0, 0.5], ["N", "6c", 0, 0, 0.4185]], "relaxed_in": "r²SCAN", "starting_structure": "a measured one from the Crystallography Open Database"}, "values": {"host_band_gap_eV": 4.38, "stable_charges": [1, -1], "transition_levels": [{"charges": "+1/-1", "above_valence_band_eV": 2.55, "below_conduction_band_eV": 1.83}], "formation_energy_with_fermi_level_at_valence_band_top_eV": {"+1": 1.35, "0": 4.14, "-1": 6.45}, "formation_energy_with_fermi_level_in_mid_gap_eV": 3.54, "growth_for_these_energies": {"favours_the_defect": "most", "chemical_potentials_from_elements_at_0_K_eV": {"S": -3.06, "N": -1.03}, "in_equilibrium_with": ["elemental C", "N₂ gas at 1000 K and 1 bar", "solid SrS from the Materials Project"]}, "capture_of_a_carrier": {"charge_before": -1, "captures": "hole", "zero_phonon_line_eV": 2.31, "relaxation_energy_eV": null, "mean_phonon_energy_meV": null, "huang_rhys_factor": null, "classical_barrier_to_nonradiative_capture_eV": null, "emission_peak_if_radiative_eV": null, "emission_width_at_300_K_eV": null}}, "ground_state": {"method": "r²SCAN", "program": "our DFT code", "energy_above_hull_meV_per_atom": 0, "magnetic_order": "none"}, "notes_on_the_results": {"notes": ["Aligned by the mean electrostatic potential, HSE06's valence-band top lies 0.50 eV below r²SCAN's, and its conduction-band bottom 0.33 eV above r²SCAN's, whose gap is 3.55 eV with the supercell's settings. Unless it is said below, a deep level stays put while those edges move, so its depth changes by that edge's shift.", "The formation energies and levels are from single points in our DFT code with r²SCAN, at the same k-point, on the structures that VASP relaxed: the perfect cell's and the defect's at charges of +1, 0 and −1. The elements' energies are our DFT code's too, as the chemical potentials are. The structures, the spins, the orbitals that decide which states count and the relaxation that follows a capture are VASP's. So are r²SCAN's own gap and band edges above, and the energy by which the perfect crystal traps a carrier, which therefore compares only roughly with the energies here.", "The level (+1/−1) takes more than one electron at once (negative U), and there the charge 0 lies 0.24 eV higher.", "At a charge of +1, it has 1 C at 1.60 Å, where N had 1 C at 1.23 Å. At a charge of −1, it has 3 C at 2.83 to 3.39 Å, 5 Sr at 2.85 to 3.88 Å and 1 N at 3.24 Å, where N had 1 C at 1.23 Å, 1 N at 2.46 Å and 2 Sr at 2.63 Å, and lies 1.5 Å off the site, and one N atom has moved 2.1 Å off its site.", "At a charge of −1 the defect can capture a hole from the valence-band top, which frees 2.31 eV. The energy that the atoms then give to phonons is too sensitive to the small forces that were left on the initial structure, so it isn't given, and nor is what follows from it. Any error in HSE06's gap passes into these energies. This capture is at the level (0/−1), 2.31 eV above the valence-band top and 2.07 eV below the conduction-band bottom. That isn't among the levels above, since the state at a charge of 0 misses being stable by 0.24 eV where it comes nearest. In that state, with one unpaired electron and 90% of the atoms' spin on one C, one N and one S, it has 1 C at 1.73 Å, where N had 1 C at 1.23 Å, and one C atom has moved 0.7 Å away from the defect's site. The hole is taken from its band's edge, though by this method it first traps itself in this crystal, by 0.33 eV, which would lower the zero-phonon line by as much.", "Only the nearest neighbours are listed, so longer bonds may be left out. HSE06 often makes so wide a gap too narrow, by a few tenths of an eV or, in the widest, by over 2 eV, so levels may lie further from one edge or both than is given, and one just inside the true gap may be missed. The edges' error also passes into the formation energies of charged states, and of those with a shallow or localised carrier.", "Another form of this crystal is 1 meV per atom lower, so this one may be unstable to a distortion that this supercell can't hold."]}, "run_times": {"this_property": ["Our DFT code, r²SCAN single point, 5 runs: from 4 s (4 atoms, 196 k-points) to 43 s (48 atoms, 1 k-point, spin-polarised) on 4 vCPUs, summing to 2.3 min.", "Our DFT code, HSE06 single point with band energies (4 atoms, 108 k-points, bands at 2 k-points): 7 s on 16 vCPUs (AMD EPYC).", "Our DFT code, r²SCAN single point with band energies (4 atoms, 320 k-points, bands at 4 k-points): 6 s on 4 vCPUs (AMD EPYC).", "Our DFT code, r²SCAN DFPT Γ-point phonons, permittivity and Born charges with their ground state (4 atoms, 196 k-points, further k-points of its own for the field's response): 16 s on 4 vCPUs (AMD EPYC).", "pydefect, finite-size charge corrections, 10 runs: 2 to 4 s each on 4 vCPUs, summing to 31 s.", "Its runs, timed or not, include those on the perfect crystal, and any on an element, but not those behind its hull of competing phases."]}}